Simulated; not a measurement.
{"formula": "CsNiPdF5", "space_group": "Imma", "property": "effective masses", "method": {"name": "r²SCAN+U without spin–orbit coupling or phonons, as the bare bands' conductivity masses, averaged over each edge's carriers at 300 K", "program": "The DFT code and BoltzTraP2 26.3.1"}, "notes": ["A carrier's mass is the harmonic mean over directions.", "The distance to the next band is the least at one k-point, among the states within 0.1 eV of the edge.", "The moments are held in their order, which a real crystal may have lost at 300 K. Another order, even of nearly the same energy, can halve or double a heavy mass.", "Values are capped at 50 mₑ. A heavier mass is only rough, and the interpolation's noise can make it far too light.", "These masses can depend strongly on the U, and with the same U two codes differed by a quarter in one of our tests. Real carriers in such a crystal may hop as small polarons, which are left out.", "Coordinates of k are in the reciprocal axes of the conventional cell.", "The remaining notes are on the crystal's structure and ground state.", "In our tests on five chlorides and bromides, the gap in r²SCAN with a U was up to 1.5 eV too narrow. We have tested no fluoride, whose gap may be several eV too narrow.", "r²SCAN+U can choose the wrong magnetic order, or give one to a crystal that really has none."], "caution": "Some of these results are doubtful; see the notes after them.", "structure": {"cell": {"a": 6.464, "b": 7.544, "c": 10.553}, "sites": [["Cs", "4e", 0, 0.25, 0.6179], ["Ni", "4a", 0, 0, 0], ["Pd", "4c", 0.25, 0.25, 0.25], ["F", "4e", 0, 0.25, 0.9308], ["F", "16j", 0.2291, 0.0638, 0.1196]], "relaxed_in": "r²SCAN+U (U = 2.4 eV on Ni)", "starting_structure": "a calculated one from the Materials Project"}, "values": {"electron_mass_mₑ": 3.0, "electron_masses_by_direction_mₑ": {"along c": 1.7, "along b": 2.7, "along a": "over 50"}, "electron_density_of_states_mass_mₑ": 5.1, "effective_density_of_conduction_states_at_300_K_per_cm3": 2.8e+20, "conduction_bottom_at": "zone-boundary point k = (0, 0, 1)", "distance_to_the_next_conduction_band_of_its_spin_eV": 0.16, "hole_mass_mₑ": 1.4, "hole_masses_by_direction_mₑ": {"along a": 0.49, "along c": 13, "along b": 20}, "hole_density_of_states_mass_mₑ": 3.6, "effective_density_of_valence_states_at_300_K_per_cm3": 1.7e+20, "valence_top_at": "Γ", "distance_to_the_next_valence_band_of_its_spin_eV": 0.85}, "ground_state": {"method": "r²SCAN+U", "program": "dft", "energy_above_hull_meV_per_atom": 0, "magnetic_order": "antiferromagnetic"}, "notes_on_the_results": {"notes": ["Electrons, whose edge lies at the zone-boundary point k = (0, 0, 1): 1.67 mₑ along c, 2.70 along b and 51 along a, with a harmonic mean of 3.03. Their density-of-states mass, with all bands and valleys, is 5.05 mₑ. At the edge's own wavevector, the next band of its spin lies 0.43 eV higher. Among the states within 0.1 eV of the edge, that vertical distance falls to about 0.16 eV.", "The gap of these bands, 1.13 eV, is well under HSE06's, 2.95, but HSE06 can overstate the gaps of such compounds, so either may be the nearer."], "on_the_method": {"known_error": "We have no test on magnets or on bands as narrow as its electrons', whose masses depend strongly on the functional and the U, and whose real carriers often hop as small polarons."}}, "run_times": {"this_property": ["r²SCAN+U single point with band energies, 5 runs (16 atoms, 144 k-points, spin-polarised): from 17 s (bands at 69 k-points) to 71 s (bands at 320 k-points) on 16 vCPUs, summing to 4.2 min.", "BoltzTraP2, band interpolation and Boltzmann transport (16 atoms, 6 bands, 571 irreducible k-points): 10 s on 4 vCPUs (AMD EPYC).", "Together these used 68 vCPU-minutes."]}}